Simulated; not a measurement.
{"series": "Wet etching by water, with 6 further water molecules: Si–OSiH₃, with OH or CH₃ on the centre", "what_changes": "the number of CH₃ groups on the centre", "about": "These values are gathered from the members' own records, and the series may have further members that aren't given here. A pair of members is compared in the methods that have both. The methods disagree on it if two put it in opposite orders, each by more than any stated margin, and it's otherwise too close to tell if one is within that margin. Signs are counted likewise. A percentage is null where the mean size is within the margin. Agreement between methods doesn't show that they're right.", "quantities": [{"quantity": "the free-energy barrier at 25 °C, in kJ/mol, as the largest rise from the separate reactants, their complex or an intermediate", "methods_and_checks": ["Each cluster is a free molecule, whose name gives the bond that breaks after a dash, or as atoms 1 and 2 of its SMILES, and one step's rate isn't a film's etch rate. The functionals' values are def2-TZVPD single points by PySCF 2.15.1, in SMD water unless another continuum is named, on B3LYP-D4's structures, which a learned potential proposed, and with B3LYP-D4's vibrations. Any CCSD(T) is Psi4 1.11's DLPNO, with MP2's correction to the basis limit and ωB97M-V's solvation. The separate reactants are the cluster alone, and the etchant with its waters, each at 1 mol/L but for water, which is pure. Every method's barrier is along the path whose top is the lowest found by ωB97M-V, though it may start from a minimum beside that path, and every method's highest free energy is on that same path, which needn't be the lowest by the other methods. These calculations missed their check against measurements. ωB97M-V's barriers are 13 kJ/mol (17%) off on average for molecules in water, and order 49 of 53 clearly different pairs rightly, but its differences are about as far off as the measured ones are large. Against films' etch rates it's 27 kJ/mol (30%) off for Si, Ge and their compounds, and 44 (54%) too low for metals' oxides. It orders only 24 of 35 clear pairs of films rightly, and wrongly makes nitride faster than silica in dilute HF, and Ge slower than Si in H₂O₂."], "members": [{"member": "Si(OH)₃–OSiH₃", "note": "Associative.", "ωB97M-V": 78.0, "PBE0-D3(BJ)": 72.2, "r²SCAN-D4": 67.3, "LC-ωPBE-D3(BJ)": 77.3, "ωB97M-V in C-PCM": 82.5}, {"member": "Si(CH₃)(OH)₂–OSiH₃", "note": "Associative.", "ωB97M-V": 103.7, "PBE0-D3(BJ)": 91.9, "r²SCAN-D4": 85.6, "LC-ωPBE-D3(BJ)": 101.8, "ωB97M-V in C-PCM": 105.0}], "agreement": {"margin": 4.0, "all methods": {"on_each_member's_sign": {"agree": 2, "disagree": 0}, "on_each_pair's_order": {"agree": 1, "disagree": 0}}, "PBE0-D3(BJ) against ωB97M-V": {"on_each_member's_sign": {"agree": 2, "disagree": 0}, "on_each_pair's_order": {"agree": 1, "disagree": 0}, "mean_difference": -8.8, "mean_absolute_difference_as_percent_of_the_mean_size": 9.7, "mean_absolute_difference_in_changes_between_members_as_percent_of_their_mean_size": 23.3}, "r²SCAN-D4 against ωB97M-V": {"on_each_member's_sign": {"agree": 2, "disagree": 0}, "on_each_pair's_order": {"agree": 1, "disagree": 0}, "mean_difference": -14.4, "mean_absolute_difference_as_percent_of_the_mean_size": 15.9, "mean_absolute_difference_in_changes_between_members_as_percent_of_their_mean_size": 28.8}, "LC-ωPBE-D3(BJ) against ωB97M-V": {"on_each_member's_sign": {"agree": 2, "disagree": 0}, "on_each_pair's_order": {"agree": 1, "disagree": 0}, "mean_difference": -1.3, "mean_absolute_difference_as_percent_of_the_mean_size": 1.4, "mean_absolute_difference_in_changes_between_members_as_percent_of_their_mean_size": 4.7}, "ωB97M-V in C-PCM against ωB97M-V": {"on_each_member's_sign": {"agree": 2, "disagree": 0}, "on_each_pair's_order": {"agree": 1, "disagree": 0}, "mean_difference": 2.9, "mean_absolute_difference_as_percent_of_the_mean_size": 3.2, "mean_absolute_difference_in_changes_between_members_as_percent_of_their_mean_size": 12.5}}}, {"quantity": "the path's highest free energy above the separate reactants at 25 °C, in kJ/mol", "methods_and_checks": ["Each cluster is a free molecule, whose name gives the bond that breaks after a dash, or as atoms 1 and 2 of its SMILES, and one step's rate isn't a film's etch rate. The functionals' values are def2-TZVPD single points by PySCF 2.15.1, in SMD water unless another continuum is named, on B3LYP-D4's structures, which a learned potential proposed, and with B3LYP-D4's vibrations. Any CCSD(T) is Psi4 1.11's DLPNO, with MP2's correction to the basis limit and ωB97M-V's solvation. The separate reactants are the cluster alone, and the etchant with its waters, each at 1 mol/L but for water, which is pure. Every method's barrier is along the path whose top is the lowest found by ωB97M-V, though it may start from a minimum beside that path, and every method's highest free energy is on that same path, which needn't be the lowest by the other methods. These calculations missed their check against measurements. ωB97M-V's barriers are 13 kJ/mol (17%) off on average for molecules in water, and order 49 of 53 clearly different pairs rightly, but its differences are about as far off as the measured ones are large. Against films' etch rates it's 27 kJ/mol (30%) off for Si, Ge and their compounds, and 44 (54%) too low for metals' oxides. It orders only 24 of 35 clear pairs of films rightly, and wrongly makes nitride faster than silica in dilute HF, and Ge slower than Si in H₂O₂."], "members": [{"member": "Si(OH)₃–OSiH₃", "ωB97M-V": 78.0, "PBE0-D3(BJ)": 72.2, "r²SCAN-D4": 67.3, "LC-ωPBE-D3(BJ)": 77.3, "ωB97M-V in C-PCM": 82.5}, {"member": "Si(CH₃)(OH)₂–OSiH₃", "ωB97M-V": 103.7, "PBE0-D3(BJ)": 91.9, "r²SCAN-D4": 85.6, "LC-ωPBE-D3(BJ)": 101.8, "ωB97M-V in C-PCM": 105.0}], "agreement": {"margin": 4.0, "all methods": {"on_each_member's_sign": {"agree": 2, "disagree": 0}, "on_each_pair's_order": {"agree": 1, "disagree": 0}}, "PBE0-D3(BJ) against ωB97M-V": {"on_each_member's_sign": {"agree": 2, "disagree": 0}, "on_each_pair's_order": {"agree": 1, "disagree": 0}, "mean_difference": -8.8, "mean_absolute_difference_as_percent_of_the_mean_size": 9.7, "mean_absolute_difference_in_changes_between_members_as_percent_of_their_mean_size": 23.3}, "r²SCAN-D4 against ωB97M-V": {"on_each_member's_sign": {"agree": 2, "disagree": 0}, "on_each_pair's_order": {"agree": 1, "disagree": 0}, "mean_difference": -14.4, "mean_absolute_difference_as_percent_of_the_mean_size": 15.9, "mean_absolute_difference_in_changes_between_members_as_percent_of_their_mean_size": 28.8}, "LC-ωPBE-D3(BJ) against ωB97M-V": {"on_each_member's_sign": {"agree": 2, "disagree": 0}, "on_each_pair's_order": {"agree": 1, "disagree": 0}, "mean_difference": -1.3, "mean_absolute_difference_as_percent_of_the_mean_size": 1.4, "mean_absolute_difference_in_changes_between_members_as_percent_of_their_mean_size": 4.7}, "ωB97M-V in C-PCM against ωB97M-V": {"on_each_member's_sign": {"agree": 2, "disagree": 0}, "on_each_pair's_order": {"agree": 1, "disagree": 0}, "mean_difference": 2.9, "mean_absolute_difference_as_percent_of_the_mean_size": 3.2, "mean_absolute_difference_in_changes_between_members_as_percent_of_their_mean_size": 12.5}}}, {"quantity": "the free energy of the whole reaction with the neutral reagent, between separate molecules with no explicit water at 25 °C, in kJ/mol", "methods_and_checks": ["Each cluster is a free molecule, whose name gives the bond that breaks after a dash, or as atoms 1 and 2 of its SMILES, and one step's rate isn't a film's etch rate. The functionals' values are def2-TZVPD single points by PySCF 2.15.1, in SMD water unless another continuum is named, on B3LYP-D4's structures, which a learned potential proposed, and with B3LYP-D4's vibrations. Any CCSD(T) is Psi4 1.11's DLPNO, with MP2's correction to the basis limit and ωB97M-V's solvation. The separate reactants are the cluster alone, and the etchant with its waters, each at 1 mol/L but for water, which is pure.", "Against eight measured equilibria, ωB97M-V's net reactions are 28 kJ/mol (109%) too favourable for the four in which HF replaces a borate's OH, and 6 (47%) off on average for the rest."], "members": [{"member": "Si(OH)₃–OSiH₃", "ωB97M-V": 4.7, "PBE0-D3(BJ)": 5.0, "r²SCAN-D4": 3.9, "LC-ωPBE-D3(BJ)": 6.6, "CCSD(T)": 7.1, "ωB97M-V in C-PCM": 5.4}, {"member": "Si(CH₃)(OH)₂–OSiH₃", "ωB97M-V": 4.8, "PBE0-D3(BJ)": 5.0, "r²SCAN-D4": 4.0, "LC-ωPBE-D3(BJ)": 6.6, "CCSD(T)": 6.9, "ωB97M-V in C-PCM": 5.6}], "agreement": {"margin": 4.0, "all methods": {"on_each_member's_sign": {"agree": 0, "disagree": 0, "too_close_to_tell": 2}, "on_each_pair's_order": {"agree": 0, "disagree": 0, "too_close_to_tell": 1}}, "PBE0-D3(BJ) against ωB97M-V": {"on_each_member's_sign": {"agree": 2, "disagree": 0}, "on_each_pair's_order": {"agree": 0, "disagree": 0, "too_close_to_tell": 1}, "mean_difference": 0.25, "mean_absolute_difference_as_percent_of_the_mean_size": 5.3, "mean_absolute_difference_in_changes_between_members_as_percent_of_their_mean_size": null}, "r²SCAN-D4 against ωB97M-V": {"on_each_member's_sign": {"agree": 0, "disagree": 0, "too_close_to_tell": 2}, "on_each_pair's_order": {"agree": 0, "disagree": 0, "too_close_to_tell": 1}, "mean_difference": -0.8, "mean_absolute_difference_as_percent_of_the_mean_size": 16.8, "mean_absolute_difference_in_changes_between_members_as_percent_of_their_mean_size": null}, "LC-ωPBE-D3(BJ) against ωB97M-V": {"on_each_member's_sign": {"agree": 2, "disagree": 0}, "on_each_pair's_order": {"agree": 0, "disagree": 0, "too_close_to_tell": 1}, "mean_difference": 1.85, "mean_absolute_difference_as_percent_of_the_mean_size": 38.9, "mean_absolute_difference_in_changes_between_members_as_percent_of_their_mean_size": null}, "CCSD(T) against ωB97M-V": {"on_each_member's_sign": {"agree": 2, "disagree": 0}, "on_each_pair's_order": {"agree": 0, "disagree": 0, "too_close_to_tell": 1}, "mean_difference": 2.25, "mean_absolute_difference_as_percent_of_the_mean_size": 47.4, "mean_absolute_difference_in_changes_between_members_as_percent_of_their_mean_size": null}, "ωB97M-V in C-PCM against ωB97M-V": {"on_each_member's_sign": {"agree": 2, "disagree": 0}, "on_each_pair's_order": {"agree": 0, "disagree": 0, "too_close_to_tell": 1}, "mean_difference": 0.75, "mean_absolute_difference_as_percent_of_the_mean_size": 15.8, "mean_absolute_difference_in_changes_between_members_as_percent_of_their_mean_size": null}}}]}